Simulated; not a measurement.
{"formula": "BaSrCa2Sb2O", "space_group": "I4mm", "property": "second-order optical susceptibility", "method": {"name": "r²SCAN perturbation theory to third order, for the electrons at low frequency with the ions held, on the structure from r²SCAN+rVV10", "program": "The DFT code, with our own scripts for the figures over directions", "known_error": "In our tests on CdTe, ZnGeP₂, GaAs and ZnO, whose gaps in r²SCAN are under 1.5 eV, the largest entries were 1.2, 1.2, 1.35 and 3.2 times those measured with infrared light (ZnO's by Zu et al., arXiv:2304.14532), and a smaller entry was far rougher."}, "notes": ["The response has local fields but no excitons, and keeps r²SCAN's own gap, which is about 1.0 eV on its k-mesh, though a mesh can miss the band edges.", "d is half of χ⁽²⁾, in Voigt's notation with x, y and z along a, b and c. Symmetry, and Kleinman's at low frequency, gives the entries that aren't listed, and all change sign in the inverted crystal.", "A powder's d is Kurtz and Perry's root mean square over orientations, which ignores phase matching. The largest d is a size, without its sign.", "The values leave out spin–orbit coupling.", "The remaining notes are on the crystal's structure and ground state.", "Without spin–orbit coupling, a narrow gap in r²SCAN+rVV10 of a compound of Sb, Te, Hg or Tl can be too wide as well as too narrow.", "With spin–orbit coupling a gap in r²SCAN+rVV10 is usually too narrow, so it needn't be nearer the real one than the gap without."], "values": {"powder_d_pm_per_V": 13.4, "largest_d_with_pump_and_harmonic_polarised_alike_pm_per_V": 15.8, "light_polarised_for_that_d": "at θ = 53° from z, at any φ", "d_pm_per_V": {"d31": 13.3, "d33": 2.42}, "refractive_indices_for_light_polarised": {"across c": 2.829, "along c": 2.649}, "miller_ratio_pm_per_V": 0.045}, "structure": {"cell": {"a": 4.823, "c": 17.336}, "sites": [["Ba", "2a", 0, 0, 0], ["Sr", "2a", 0, 0, 0.3303], ["Ca", "4b", 0, 0.5, 0.1719], ["Sb", "2a", 0, 0, 0.5415], ["Sb", "2a", 0, 0, 0.8003], ["O", "2a", 0, 0, 0.1794]], "relaxed_in": "r²SCAN+rVV10", "starting_structure": "a calculated one from the Open Quantum Materials Database"}, "ground_state": {"method": "r²SCAN+rVV10", "program": "dft", "energy_above_hull_meV_per_atom": 4, "magnetic_order": "none"}, "notes_on_the_results": {"notes": ["Miller's ratio is the powder's d over the cube of the mean linear susceptibility. The run bounds its own numerical error at 0.01 pm/V in an entry of d."]}, "run_times": {"this_property": ["r²SCAN DFPT Raman tensors and χ⁽²⁾ with their ground state (7 atoms, 5×5×5 k-mesh, 11×11×11 k-mesh for the density and further k-points of its own for the field's response): 9.9 min on 16 vCPUs (Intel Xeon)."]}}